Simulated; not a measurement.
{"formula": "TlCl", "space_group": "Pm-3m", "property": "the band gap in LAK, TASK, mTASK or HLE17, semilocal stand-ins for a hybrid", "method": {"name": "a meta-GGA made for gaps, starting from the crystal as relaxed in r²SCAN+rVV10", "program": "VASP 6.6.1", "settings": {"functional": "HLE17"}, "run_in": "HLE17", "in_general": "Each meta-GGA is self-consistent on the ground state's structure and magnetic order, without spin–orbit coupling. In our tests against measured gaps, mean errors for s–p semiconductors and wide-gap insulators were: TASK +0.1 and −0.5 eV, mTASK +0.4 and +0.5, LAK −0.2 and −2.4, HLE17 −0.3 and −1.7, and r²SCAN −0.6 and −2.5. All were low for oxides with empty d shells, and TASK averaged −0.7 in oxides and fluorides. VASP gives the levels, and our own scripts find the band edges. Any check in GPAW calls Libxc through a wrapper of our own for LAK and HLE17, and makes some of its PAW files afresh.", "caveats": ["HLE17's authors scaled its exchange and correlation empirically, partly to match semiconductors' measured band gaps, and this crystal may have been among those used."]}, "values": {"band_gap_in_HLE17_in_eV": 3.1, "excess_of_the_least_direct_gap_over_the_band_gap_in_HLE17_in_eV": 0}, "structure": {"cell": {"a": 3.794}, "sites": [["Tl", "1a", 0, 0, 0], ["Cl", "1b", 0.5, 0.5, 0.5]], "relaxed_in": "r²SCAN+rVV10", "starting_structure": "a measured one from the Crystallography Open Database"}, "notes_on_the_results": {"notes": ["Band gap in HLE17, by VASP, on the structure that r²SCAN+rVV10 gave: 3.10 eV, direct, at X.", "Band gap in r²SCAN+rVV10 itself, by our DFT code in the ground state: 2.36 eV, direct, at X."]}, "run_times": {"this_calculation": ["VASP, HLE17 ground state and band-edge search (2 atoms, 256 k-points): 46 s on 16 vCPUs (AMD EPYC)."]}}